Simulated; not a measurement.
{"formula": "Ca10Pt7Ge3", "space_group": "P6_3/mcm", "property": "optical response and colour of a metal", "method": {"name": "r²SCAN", "program": "dft", "known_error": "In our tests on 21 metals, its reflectance near 633 nm missed the measured one by 4 percentage points in the median, but by 19 to 28 in copper, TiN and AuAl₂, and in an earlier test by 38 in VN."}, "notes": ["The spectrum is that of independent particles, without local fields or spin–orbit coupling. The free electrons' damping isn't calculated, but taken as 0.1 eV. The transitions between bands are smeared by 0.1 eV, and their lifetimes, which would smooth peaks and dips, are left out.", "A reflectance is a flat surface's at normal incidence, and the colour is that of its mirror reflection in daylight. They and ε are means over polarisations. The film is free-standing and has that mean ε, and the sunlight is AM1.5G. The sphere is far smaller than the wavelength, and a value for a range is a mean over photon energy."], "caution": "Some of these results are doubtful; see the notes after them.", "values": {"unscreened_plasma_energy_of_free_electrons_eV": null, "polarisation_of_plasmon_and_onset": "none, as they are those of the mean ε", "lowest_plasmon_eV": null, "interband_onset_eV": null, "reflectance_percent": {"450 nm": 37, "550 nm": 54, "633 nm": 58, "650 nm": 58}, "permittivity_at_633_nm": {"ε1": -6.4, "ε2": 16}, "interband_ε2": {"0.5 eV": 44, "0.75 eV": 31, "1 eV": 32, "1.25 eV": 33, "1.5 eV": 25, "2 eV": 15, "3 eV": 7.5, "5 eV": 5.5}, "plasmonic_quality_−ε1/ε2_at_633_nm": 0.4, "colour_CIELAB": {"L*": 78, "a*": 0, "b*": 17, "C*": 17}, "sunlight_absorbed_by_an_opaque_piece_percent": 47, "daylight_through_a_10_nm_film_percent": 38, "width_of_hyperbolic_range_eV": 0.0, "absorption_of_a_small_sphere_in_water_um2_per_um3": {"400 to 700 nm": 24, "700 to 1350 nm": 5.1}, "mean_interband_ε2_from_800_to_2500_nm": 32}, "structure": {"cell": {"a": 8.792, "c": 13.955}, "sites": [["Ca", "4c", "1/3", "2/3", 0.25], ["Ca", "4d", "1/3", "2/3", 0], ["Ca", "12k", 0.2561, 0, 0.1085], ["Pt", "2a", 0, 0, 0.25], ["Pt", "12k", 0.4151, 0, 0.5906], ["Ge", "6g", 0.7065, 0, 0.25]], "relaxed_in": "r²SCAN", "starting_structure": "a measured one from the Crystallography Open Database"}, "ground_state": {"method": "r²SCAN", "program": "dft", "energy_above_hull_meV_per_atom": 0, "magnetic_order": "none"}, "notes_on_the_results": {"notes": ["In this method it is a semimetal, whose few free carriers depend on how the Fermi level is smeared. Their plasma energy comes out about 1.3 eV (1.1 across c and 1.5 along c), which is too rough to count as a value, and the plasmon gets none either.", "Up to 8 eV, the mean ε₂ of the transitions between bands has a local peak of 8.6 at 4.2 eV. It is already over 1 at 0.3 eV, the lowest energy that is looked at, so no onset is given.", "At 633 nm, by axis, ε is −1.4 + 15i across c and −16 + 18i along c. Depending on the polarisation, it reflects 51% across c and 73% along c, a contrast of 22 points.", "The absorption of a small sphere of it in water has no strong, clear peak between 0.5 and 5 eV, but rises to 82 μm² per μm³ by 5 eV. The sphere's plasmon needs ε₁ near −3.5 and a small ε₂.", "From 2.57 eV to 4.36 eV, ε₁ is negative for one polarisation and positive for another, and that is the widest of several such stretches. But to count as hyperbolic it has to be larger in size than ε₂ in both, and no such range is 0.05 eV wide. Within that stretch it comes nearest at 2.88 eV, where ε is 2.5 + 7.0i across c and −2.8 + 7.7i along c.", "The remaining notes are on the crystal's structure and ground state.", "The ground state's bands, in r²SCAN, touch or overlap only slightly, and that functional can close a real gap.", "Spin–orbit coupling takes the ground state's density of states at the Fermi level from 0.18 to 0.22 per eV per atom."]}, "run_times": {"this_property": ["r²SCAN single point with independent-particle optics (40 atoms, 100 k-points, 698 bands, k·p interpolation between the k-points): 4.0 min on 16 vCPUs (AMD EPYC)."]}}